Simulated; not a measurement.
{"formula": "Y4MgV3O12", "space_group": "P-1", "property": "electric field gradients and quadrupole couplings", "method": {"name": "r²SCAN+U (U = 1 eV on V)", "program": "dft", "known_error": "In our tests on 74 crystals, none a known magnet or with a U, 83 quadrupole couplings lay typically 10% from the measured ones, but small ones can be far off, and in four salts with nearly degenerate d orbitals Fe's Mössbauer splittings were mostly 1.6 to 3 times too large."}, "notes": ["The gradients are for atoms at rest. Vzz is the tensor's principal value of largest size. A coupling is the size of eQVzz/h, for the isotope's tabulated quadrupole moment Q (Stone, IAEA, INDC(NDS)-0833, 2021). A site's number counts its element's sites in the structure's order.", "The gradients are those of the magnetic state, whose order, uneven filling of the orbitals or slight distortion can give a site a gradient or an asymmetry that the structure's symmetry forbids. Where it makes a site's atoms differ, the largest is given. An NQR line leaves out the hyperfine field of that order, which would split it.", "The remaining notes are on the crystal's structure and ground state.", "In our tests on oxides, the gap in r²SCAN with a U missed measured ones by 0.5 eV on average, and was about as often too wide as too narrow.", "r²SCAN+U can choose the wrong magnetic order, or give one to a crystal that really has none."], "caution": "Some of these results are doubtful; see the notes after them.", "structure": {"cell": {"a": 5.261, "b": 5.584, "c": 7.62, "alpha": 90.12, "beta": 89.83, "gamma": 91.22}, "sites": [["Y", "2i", 0.0254, 0.5736, 0.7508], ["Y", "2i", 0.4916, 0.0635, 0.7498], ["Mg", "1a", 0, 0, 0], ["V", "1b", 0, 0, 0.5], ["V", "1e", 0.5, 0.5, 0], ["V", "1h", 0.5, 0.5, 0.5], ["O", "2i", 0.1065, 0.0422, 0.2535], ["O", "2i", 0.1916, 0.3038, 0.558], ["O", "2i", 0.2088, 0.3161, 0.9464], ["O", "2i", 0.3145, 0.7988, 0.556], ["O", "2i", 0.3158, 0.7968, 0.943], ["O", "2i", 0.3841, 0.5414, 0.2451]], "relaxed_in": "r²SCAN+U (U = 1 eV on V)", "starting_structure": "a guess, made by putting other elements into another crystal's structure, and relaxing or resizing it with learned potentials"}, "values": {"sites": {"Y1": {"Vzz_1e21_V_per_m2": -7.23, "asymmetry": 0.82}, "Y2": {"Vzz_1e21_V_per_m2": -8.49, "asymmetry": 0.21}, "Mg": {"Vzz_1e21_V_per_m2": -1.01, "asymmetry": 0.91, "isotope": "25Mg", "quadrupole_coupling_size_MHz": 4.88, "highest_NQR_line_MHz": 1.31}, "V1": {"Vzz_1e21_V_per_m2": -7.25, "asymmetry": 0.62, "Vzz_axis": "towards a neighbouring O", "isotope": "51V", "quadrupole_coupling_size_MHz": 9.12, "highest_NQR_line_MHz": 1.88}, "V2": {"Vzz_1e21_V_per_m2": 4.87, "asymmetry": 0.04, "Vzz_axis": "at 21° to its shortest bond (to O)", "isotope": "51V", "quadrupole_coupling_size_MHz": 6.12, "highest_NQR_line_MHz": 1.31}, "V3": {"Vzz_1e21_V_per_m2": -6.79, "asymmetry": 0.6, "Vzz_axis": "at 72° to its shortest bond (to O)", "isotope": "51V", "quadrupole_coupling_size_MHz": 8.54, "highest_NQR_line_MHz": 1.76}, "O1": {"Vzz_1e21_V_per_m2": 1.58, "asymmetry": 0.49, "isotope": "17O", "quadrupole_coupling_size_MHz": 0.98, "highest_NQR_line_MHz": 0.282}, "O2": {"Vzz_1e21_V_per_m2": -2.51, "asymmetry": 0.84, "isotope": "17O", "quadrupole_coupling_size_MHz": 1.55, "highest_NQR_line_MHz": 0.421}, "O3": {"Vzz_1e21_V_per_m2": -1.61, "asymmetry": 0.56, "isotope": "17O", "quadrupole_coupling_size_MHz": 0.994, "highest_NQR_line_MHz": 0.283}, "O4": {"Vzz_1e21_V_per_m2": 2.91, "asymmetry": 0.97, "isotope": "17O", "quadrupole_coupling_size_MHz": 1.8, "highest_NQR_line_MHz": 0.479}, "O5": {"Vzz_1e21_V_per_m2": -3.45, "asymmetry": 0.57, "isotope": "17O", "quadrupole_coupling_size_MHz": 2.14, "highest_NQR_line_MHz": 0.607}, "O6": {"Vzz_1e21_V_per_m2": 3.46, "asymmetry": 0.65, "isotope": "17O", "quadrupole_coupling_size_MHz": 2.14, "highest_NQR_line_MHz": 0.601}}}, "ground_state": {"method": "r²SCAN+U", "program": "dft", "energy_above_hull_meV_per_atom": 1, "magnetic_order": "antiferromagnetic"}, "notes_on_the_results": {"notes": ["By Löwdin's projections, V1's d orbitals hold 3.31 electrons, and dxy + dx²−y² − (dxz + dyz)/2 − dz² is −0.68, with z along the axis of Vzz; V2's d orbitals hold 3.16 electrons, and dxy + dx²−y² − (dxz + dyz)/2 − dz² is +0.57, with z along the axis of Vzz; V3's d orbitals hold 3.31 electrons, and dxy + dx²−y² − (dxz + dyz)/2 − dz² is −0.59, with z along the axis of Vzz. These counts move charge from anions to cations, so they compare only between sites with like neighbours, and to about 0.03 electron. A positive imbalance makes Vzz more positive, but uneven p orbitals, which aren't counted, often outweigh it.", "Where the asymmetry is near 1, Vzz's sign and axis say little.", "The remaining notes are on the crystal's structure and ground state.", "The electrons with a U may settle in several states, and this is the lowest that a search found in this cell."]}, "run_times": {"this_property": ["r²SCAN+U single point with electric field gradients (40 atoms, 90 k-points, spin-polarised): 83 s on 16 vCPUs (AMD EPYC).", "r²SCAN+U single point (40 atoms, 90 k-points, spin-polarised): 1.9 min on 16 vCPUs (AMD EPYC).", "Together these used 52 vCPU-minutes."]}}